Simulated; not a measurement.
{"formula": "Sr2Pd6InSb", "space_group": "C2/m", "property": "Bader charges", "method": {"name": "r²SCAN, with Bader's analysis of the density", "program": "our DFT code", "known_error": "In our tests on over 100 crystals, our DFT code's and VASP's mean charges of an element differed by 0.01 e in the median, and by about 0.3 e at most, in perchlorates, where our DFT code's match a calculation with all the electrons."}, "notes": ["Sites are numbered by element in the order of the structure's list, and are given only where an element's atoms differ by 0.05 e or more.", "A Bader charge is not an oxidation state: in a salt it's usually smaller, and in an alloy it also counts how the atoms share the space.", "Our own script averages the atoms' charges, and gives any maximum of the density on a bond between two like atoms of a non-metal or metalloid to those atoms.", "Electrons between the atoms, as in an electride, count as an atom's unless the density has a maximum there.", "The values leave out spin–orbit coupling."], "structure": {"cell": {"a": 12.593, "b": 5.603, "c": 9.08, "beta": 134.86}, "sites": [["Sr", "4i", 0.4657, 0, 0.2145], ["Pd", "4i", 0.1558, 0, 0.404], ["Pd", "8j", 0.2453, 0.2539, 0.7366], ["In", "2a", 0, 0, 0], ["Sb", "2c", 0, 0, 0.5]], "relaxed_in": "r²SCAN", "starting_structure": "a calculated one from the Alexandria database"}, "values": {"mean_charges_e": {"Sr": 1.46, "Pd": -0.57, "In": 0.36, "Sb": 0.11}, "charges_of_unlike_sites_e": {"Pd1": -0.48, "Pd2": -0.61}, "mean_basin_volumes_Å3": {"Sr": 20.2, "Pd": 23.4, "In": 21.7, "Sb": 24.7}}, "ground_state": {"method": "r²SCAN", "program": "our DFT code", "energy_above_hull_meV_per_atom": 104, "magnetic_order": "none"}, "run_times": {"this_property": ["Our DFT code, r²SCAN single point with Bader charges (10 atoms, 384 k-points): 12 s on 16 vCPUs (AMD EPYC)."]}}